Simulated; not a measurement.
{"formula": "CsHfSe2F", "space_group": "P2_1/m", "property": "spin–orbit splittings at the band edges", "method": {"name": "r²SCAN with spin–orbit coupling", "program": "dft", "known_error": "In our tests on 11 semiconductors with no atom heavier than tellurium, r²SCAN's split-off energies were typically 5% under the measured ones (in Carrier and Wei, arXiv:cond-mat/0403409), while its gaps are usually too narrow, and its spin splittings have had only one test against measurement (Sakano et al., arXiv:1205.3005)."}, "notes": ["The bands, and so the gap, were made self-consistent with spin–orbit coupling, with no atom moved.", "The crystal has an inversion, which with time reversal keeps every level twofold, so no band's spins are split.", "Coordinates of k are in the reciprocal axes of the conventional cell.", "The remaining notes are on the crystal's structure and ground state.", "The gap in r²SCAN+rVV10 is typically 20 to 30% too narrow, by our tests."], "caution": "The crystal's structure or ground state is in some doubt; see the notes after the results.", "structure": {"cell": {"a": 8.323, "b": 3.872, "c": 9.201, "beta": 110.03}, "sites": [["Cs", "2e", 0.1654, 0.25, 0.2874], ["Hf", "2e", 0.3478, 0.25, 0.8145], ["Se", "2e", 0.6187, 0.25, 0.3641], ["Se", "2e", 0.6884, 0.25, 0.987], ["F", "2e", 0.0962, 0.25, 0.7239]], "relaxed_in": "r²SCAN+rVV10", "starting_structure": "a guess, made by putting other elements into a known structure and scaling its cell"}, "values": {"r²SCAN_gap_without_the_coupling_eV": 1.79, "r²SCAN_gap_with_the_coupling_eV": 1.7, "valence_top_at": "Γ", "conduction_bottom_at": "near k = (0.04, 0, 0.21)", "valence_spin_splitting_meV": 0, "valence_spin_splitting_coefficient_α_eV_Å": 0, "conduction_spin_splitting_meV": 0, "conduction_spin_splitting_coefficient_α_eV_Å": 0}, "ground_state": {"method": "r²SCAN+rVV10", "program": "dft", "energy_above_hull_meV_per_atom": 0, "magnetic_order": "none"}, "notes_on_the_results": {"notes": ["Without the coupling, neither edge is a threefold level that lies clear of the other bands, so no split-off energy is given.", "The remaining notes are on the crystal's structure and ground state.", "The crystal's relaxation moved far from the starting structure."]}, "run_times": {"this_property": ["r²SCAN single point, 2 runs (10 atoms): 14 s (36 k-points) and 30 s (144 k-points) on 4 vCPUs (Intel Xeon).", "r²SCAN single point with band energies (10 atoms, 36 k-points, bands at 89 k-points): 13 s on 16 vCPUs (Intel Xeon).", "r²SCAN single point with band energies (10 atoms, 36 k-points, bands at 26 k-points): 21 s on 4 vCPUs (Intel Xeon).", "r²SCAN+SOC single point with band energies (10 atoms, 36 k-points, with a search for the band edges over many further k-points): 19 s on 16 vCPUs (Intel Xeon).", "Together these used 13 vCPU-minutes."]}}